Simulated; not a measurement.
{"formula": "Ba3Sr2CaTe6", "space_group": "C2/m", "property": "electronic permittivity and Born charges", "method": {"name": "HSE06 perturbation theory, with the ions held, on the structure from r²SCAN+rVV10", "program": "dft", "known_error": "In our tests of HSE06 on 19 crystals without moments, the electronic permittivity was typically 2% from the measured one, and at worst 35% too low."}, "notes": ["The indices and the reflectance, at normal incidence, hold well below the gap and above the vibrations, and the polarisability is by Clausius and Mossotti's relation. A single permittivity is a mean over directions, and the single index and the reflectance follow from the mean electronic permittivity. The principal indices are listed lowest first, and the birefringence is their spread.", "Tensors have x along a and y in the plane of a and b, and a Born tensor is that of the atom at its site's listed position, with a row for each direction of the field. An element's sites are numbered in the structure's order.", "The structure's stability wasn't tested in HSE06.", "The values leave out spin–orbit coupling.", "The remaining notes are on the crystal's structure and ground state.", "The gap in r²SCAN+rVV10 is typically 20 to 30% too narrow, by our tests.", "With spin–orbit coupling a gap in r²SCAN+rVV10 is usually too narrow, so it needn't be nearer the real one than the gap without."], "caution": "Some of these results are doubtful; see the notes after them.", "values": {"electronic_permittivity": 5.42, "refractive_index": 2.33, "principal_refractive_indices": [2.325, 2.325, 2.334], "birefringence": 0.009, "reflectance_below_the_gap": 0.159, "electronic_polarisability_Å3_per_formula_unit": 66.8, "electronic_permittivity_tensor": [[5.43, 0, -0.02], [0, 5.41, 0], [-0.02, 0, 5.42]], "born_charges_e": [{"site": "Ba1", "mean": 2.54, "tensor": [[2.56, 0, -0.06], [0, 2.45, 0], [-0.05, 0, 2.62]]}, {"site": "Ba2", "mean": 2.52, "tensor": [[2.57, 0, -0.09], [0, 2.49, 0], [-0.09, 0, 2.51]]}, {"site": "Sr", "mean": 2.36, "tensor": [[2.33, 0, 0.08], [0, 2.39, 0], [0.09, 0, 2.38]]}, {"site": "Ca", "mean": 2.39, "tensor": [[2.37, 0, 0.05], [0, 2.48, 0], [0.04, 0, 2.31]]}, {"site": "Te1", "mean": -2.45, "tensor": [[-2.49, 0, 0], [0, -2.43, 0], [0.01, 0, -2.42]]}, {"site": "Te2", "mean": -2.45, "tensor": [[-2.45, 0, 0], [0, -2.44, 0], [-0.01, 0, -2.46]]}, {"site": "Te3", "mean": -2.46, "tensor": [[-2.42, 0, 0.02], [0, -2.47, 0], [0.02, 0, -2.47]]}]}, "structure": {"cell": {"a": 20.933, "b": 4.799, "c": 9.611, "beta": 103.37}, "sites": [["Ba", "2a", 0, 0, 0], ["Ba", "4i", 0.3326, 0, 0.6656], ["Sr", "4i", 0.3344, 0, 0.1681], ["Ca", "2c", 0, 0, 0.5], ["Te", "4i", 0.1603, 0, 0.5886], ["Te", "4i", 0.1697, 0, 0.0762], ["Te", "4i", 0.4979, 0, 0.266]], "relaxed_in": "r²SCAN+rVV10", "starting_structure": "a calculated one from the Alexandria database"}, "ground_state": {"method": "r²SCAN+rVV10", "program": "dft", "energy_above_hull_meV_per_atom": 17, "magnetic_order": "none"}, "notes_on_the_results": {"notes": ["Those differ slightly, which adds to the error of any difference between the runs, and can by itself fail a check.", "The field's first k-mesh was too coarse, so HSE06's response is from a finer one."]}, "run_times": {"this_property": ["HSE06 single point (12 atoms, 10 k-points): 16 s on 16 vCPUs (AMD EPYC).", "HSE06 DFPT permittivity and Born charges with their ground state (12 atoms, 10 k-points): 11 min on 32 vCPUs (AMD EPYC).", "r²SCAN DFPT permittivity and Born charges with their ground state (12 atoms, 10 k-points): 63 s on 16 vCPUs (AMD EPYC).", "r²SCAN DFPT permittivity and Born charges with their ground state (12 atoms, 36 k-points, further k-points of its own for the field's response): 78 s on 16 vCPUs (AMD EPYC).", "HSE06 DFPT permittivity and Born charges with their ground state (12 atoms, 36 k-points, further k-points of its own for the field's response): 2.8 min on 32 vCPUs (AMD EPYC).", "Together these used 8.3 vCPU-hours."]}}